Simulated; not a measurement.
{"film": "amorphous InGaZnO₄", "defect": "one added H", "series": "Added H atoms in amorphous InGaZnO₄, from site to site", "method": "Plane-wave PAW DFT in our DFT code, at the one k-point (¼, ¼, ¼) and at the film's own fixed lattice. r²SCAN found the structures, with the middle of a smooth cutoff at 330 eV in the searches and then at 540 eV. HSE06, DD-PBE0 and HISS are single points at those structures, at 510 eV. DD-PBE0 has 1/ε∞ = 0.276 of exact exchange, by the film's calculated ε∞, and HISS is a double range-separated hybrid. An even number of electrons was relaxed without spin, and then tested for a lower magnetic state in r²SCAN, but in the hybrids only at saddles with a narrow gap. \"HSE06, relaxed\" is no single point, but has each structure converged again in HSE06. At each charge DFT relaxed starting structures about the site, and for a full shell that stayed there a learned potential proposed more. The lowest form at the site was taken, which needn't be the lowest in the cell. Where hops were searched, it then settled, step by step, into any lower minimum that it reaches with its electrons kept, either over less than 0.2 eV or, if that minimum is no hop away, by a way no higher than its lowest hop. Values are for the settled form unless they say otherwise. H was searched throughout one sphere, of radius 3.5 Å about an O, so its forms lie at different places. At +1 it's a hydroxyl. At −1 it was searched as H⁻ on metal, and separately as a hydroxyl beside two electrons that metals trap within 4.2 Å of the H, and a level takes the lower of those in each method unless it says otherwise. That second search mostly began by drawing two metals together as the O between them made way. It had no learned potential, hops or settling, so how fast its form arises is unknown, and charge 0 wasn't started from it. A formation energy has the Fermi level at the conduction edge, counts O from ½O₂ and H from ½H₂ at rest, and has Kumagai and Oba's correction for a charge's images. A level (q/q′) is the Fermi level at which those charges tie. Levels are counted from the same method's conduction edge in the perfect cell, with its atoms at rest, so a negative one is in the gap and a positive one in the band. That edge is at Γ, from a 2×2×2 mesh. Electrons that spread over more than a quarter of the atoms are the band's, and give no value. Atoms' shares and charges, lengths and harmonic wavenumbers are r²SCAN's. A free energy adds the ideal gas and three modes for each atom that comes or goes, and no other change in the film's vibrations or edges. To see whether the glass itself had relaxed, each full shell's form was undone, with any missing O put back in the best of up to 25 holes. A form one hop away wasn't, and may include such a gain. It's the end of one of the lowest few hops, and others may end lower. In, Ga and Zn count as bonded to O within 2.65, 2.35 and 2.5 Å, and to H within 2.45, 2.2 and 2.25. A bond to O is broken or made if it passes that by 0.15 Å on both sides. Coordinates are in Å from the O, the vacant site, the H or the middle of two H.", "film's_making": "The film is modelled by 8 cubic, periodic and stoichiometric cells of 168 atoms, with no surface and no hydrogen of their own. A learned potential cooled each from a melt, at 10 K/ps from 1,900 to 700 K, at no pressure. r²SCAN relaxed the cells to zero pressure, though a cube keeps a shear stress of about 1 GPa, and aged them: it put a vacancy (neutral, and +2) or a proton at each O, or a hydride beside each metal atom, relaxed, undid that and relaxed again, and kept any form that was over 0.04 eV lower with no O–O or metal–metal bond. A wider search can still find lower ones. A sputtered or ALD film isn't made so, and its structure may differ.", "known_errors": "At 34 sites r²SCAN's search was repeated with twice the effort and another seed. Of their 60 forms, 49 kept their energy within 0.05 eV. Seven came out lower, by up to 0.4 eV (about 30% of r²SCAN's gap), and four higher, by up to 0.75. Forms in five compositions were relaxed again in cells eight times as large, in r²SCAN at the lower cutoff and with no new search. Some bare vacancies then gave their electrons to the band, and fell by 0.4 to 1.5 eV (30% of r²SCAN's gap or more), so the small cell can hold forms that a film wouldn't. They were all three neutral ones whose filled level lay within 0.3 eV of the conduction edge, three of 13 from there to 0.7, and seven of nine at +1 within 0.6, but none of 13 deeper forms. With electrons kept at the defect, 39 levels moved by 0.05 eV (root mean square; 4% of that gap), and 81 formation energies by 0.06, but 20 others, in which more than five atoms move over 0.5 Å, by 0.18 (15%). At the same structures, 16 r²SCAN levels differed in VASP by 0.04 eV, and 40 formation energies by 0.07 (root mean squares; 3 and 5% of the gap). From each method's conduction edge, 29 levels lay on average 0.57 eV higher in r²SCAN than in the RPA with G₀W₀'s edge, and 0.40 higher in HSE06 (19 and 14% of G₀W₀'s gap). DD-PBE0's and HISS's differed from the RPA's by 2 and 5% of it (root mean squares), though their gaps are 17% wider. Those tests were made before the hydroxyl was searched at −1. With about twice the starts its energy stayed within 0.05 eV at 17 of 24 sites, fell at six, by up to 0.3 eV (about 25% of r²SCAN's gap), and rose at one, by 0.4. A site then also starts from the whole cell's other minima, which lowered about one in eight, by a median of 0.3 eV and up to 1.2. Others may be missed by as much. In cells eight times as large, 20 forms with two electrons trapped beside one H were relaxed again too. Five of the nine whose filled level lay over r²SCAN's conduction edge or within 0.3 eV of it gave them to the band, but none of 11 deeper ones. With their electrons kept, their levels moved by 0.05 eV (root mean square; 3% of r²SCAN's gap). With the hydroxyl, 13 r²SCAN levels differed in VASP by 0.02 eV (2% of the gap), and 11 lay on average 0.57 eV over the RPA's, HSE06's 0.36 over, DD-PBE0's 0.04 under and HISS's 0.06 over (19, 12, 1 and 2% of G₀W₀'s gap). The correction for images puts its whole charge at the H, which by a model of two point charges lowers its level by about 0.02 eV.", "lab_check": "We found no measured thermodynamic level or formation energy of this defect in an amorphous film, so those and their trends with composition are unchecked. r²SCAN and HSE06 make H a shallow donor in crystalline ZnO, In₂O₃ and β-Ga₂O₃, as H or muonium is observed to be, while DD-PBE0 and HISS put its (+1/−1) level 0.3 eV under β-Ga₂O₃'s conduction edge. In dense amorphous InGaZnO₄ each method makes the lowest H⁺ stabler than the lowest H⁻ up to the conduction edge, in all eight cells, and in HSE06 no neutral atom was stable at any of 58 sites, as measured carriers and muons imply. A hydroxyl beside two trapped electrons, which was searched after that check, is stabler than the cell's lowest H⁺ at the edge in one of them in DD-PBE0 and HISS, and in none in r²SCAN or HSE06. With no bar set, H⁻'s filled level there (at the 50 or so sites where it stood out from the valence band) was on average 27% shallower in HSE06 than a measured state that grows with H but may be OH's, and 3 to 6% deeper in HISS and DD-PBE0. Five of hydrogen's harmonic wavenumbers in crystalline ZnO and In₂O₃ were 5.3% from measured ones in r²SCAN (root mean square, with the stretches' anharmonicity taken out), which just misses our bar of 5%. HSE06's gap of amorphous InGaZnO₄ is 21% under measured ones, and DD-PBE0's and HISS's are 8 to 9% over.", "cell": {"atoms": "In24 Ga24 Zn24 O96", "side_Å": 12.96, "film's_density_g/cm³": 5.84}, "site": "cell 4, site 73, an O that was chosen at random, apart from its cell's others", "cell's_gap_eV": {"r²SCAN": 1.54, "HSE06": 2.65, "DD-PBE0": 3.6, "HISS": 3.55, "HSE06, relaxed": 2.73}, "calculated_static_permittivity_in_the_correction": 13.1, "charges": [{"charge": "+1", "starting_structures": "51, of which 9 went to another place or bonding", "hydrogen_is": "a hydroxyl", "hydrogen": [{"nearest_O_Å": 0.975, "next_O_Å": 2.26, "between_those_O_Å": 3.18, "nearest_O's_metals": "Ga at 1.98 Å (5 O), In at 2.21 Å (5 O), In at 2.54 Å (6 O)", "Bader_charge_e": 0.59}], "from_the_chosen_site_Å": 1.11, "film's_change": {"furthest_move": "In by 0.35 Å"}, "atoms_within_3.5_Å_xyz": "H 0.00 0.00 0.00; O 0.63 0.01 0.75; O -0.92 -0.76 -1.92; Ga 0.57 1.70 1.77; O -1.93 -1.40 1.08; In 2.67 0.38 -0.02; O 0.41 1.91 -1.92; In -0.17 -2.24 1.62; O -1.36 2.01 1.42; O 2.14 -0.63 -1.88; Ga -0.90 0.86 -2.82; In 0.71 -2.03 -2.22; In -0.91 2.96 -0.55; In -2.71 -1.31 -0.92; O 0.49 -3.10 -0.43; In -2.74 0.40 1.81; O -3.29 0.57 -0.25; O 0.84 3.16 0.70", "H's_wavenumbers_cm⁻¹": [3582, 941, 799], "formation_energy_eV": {"r²SCAN": -0.67, "HSE06": -0.45, "DD-PBE0": -0.05, "HISS": -0.09, "HSE06, relaxed": -0.41}, "of_which_the_images'_correction_in_r²SCAN_eV": 0.11, "to_add_for_a_free_energy_eV": {"for its H, against 0.05 bar of H₂": {"100 °C": 0.45, "250 °C": 0.57}}}, {"charge": "0", "searched_without": "any start from the hydroxyl beside trapped electrons, which with one electron may be a form too, and the lowest", "starting_structures": "2, of which 2 gave electrons to the conduction band", "no_form": "r²SCAN found none here, and the hybrids weren't tried."}, {"charge": "−1", "searched_as": "H⁻ on metal", "starting_structures": "45, of which 8 went to another place or bonding and 12 gave electrons to the conduction band", "hydrogen_is": "H on metal", "hydrogen": [{"nearest_O_Å": 2.315, "its_metals": "In at 1.83 Å (5 O), Zn at 2.02 Å (4 O), In at 2.17 Å (4 O)", "Bader_charge_e": -0.48}], "from_the_chosen_site_Å": 2.65, "film's_change": {"furthest_move": "O by 1.40 Å", "move_over_0.5_Å": "2 O", "bonds_broken": "1 In–O"}, "atoms_within_3.5_Å_xyz": "H 0.00 0.00 0.00; In -0.01 0.43 1.78; Zn -0.72 -1.86 -0.31; In 0.83 0.16 -2.00; O 1.06 -1.71 -1.14; O -2.01 0.90 1.42; O -0.86 1.41 -2.03; O 0.75 2.37 1.13; O -2.32 -1.05 -0.99; In -2.46 1.00 -0.69; O -1.00 -1.96 1.77; Zn 1.88 -2.04 0.60; O 2.02 -0.45 2.05; O 2.20 1.63 -1.69", "H's_wavenumbers_cm⁻¹": [1546, 797, 700], "highest_filled_Kohn–Sham_level_with_over_8%_on_H,_where_near_or_over_the_valence_edge_eV": {"r²SCAN": -0.89, "HSE06": -1.8, "DD-PBE0": -2.72, "HISS": -2.6, "HSE06, relaxed": -1.8}, "formation_energy_eV": {"r²SCAN": 1.89, "HSE06": 1.76, "DD-PBE0": 1.37, "HISS": 1.52, "HSE06, relaxed": 1.73}, "of_which_the_images'_correction_in_r²SCAN_eV": 0.12, "to_add_for_a_free_energy_eV": {"for its H, against 0.05 bar of H₂": {"100 °C": 0.3}}}, {"charge": "−1", "searched_as": "a hydroxyl beside two trapped electrons", "starting_structures": "98, of which 59 gave electrons to the conduction band, 16 went to another place or bonding and 1 trapped their charge elsewhere in the film", "hydrogen_is": "a hydroxyl", "hydrogen": [{"nearest_O_Å": 0.982, "next_O_Å": 1.93, "between_those_O_Å": 2.81, "nearest_O's_metals": "Ga at 1.86 Å (5 O), In at 2.14 Å (5 O)", "Bader_charge_e": 0.63}], "trapped_electrons": {"of_the_highest_filled_level": "In with 2 O has 40% (and gains 0.95 e)"}, "from_the_chosen_site_Å": 2.6, "film's_change": {"furthest_move": "In by 1.50 Å", "move_over_0.5_Å": "1 In", "bonds_broken": "2 In–O"}, "atoms_within_3.5_Å_xyz": "H 0.00 0.00 0.00; O -0.89 0.09 -0.41; O 1.91 0.23 -0.20; Ga -0.85 1.69 -1.37; O 0.61 -2.20 1.24; O 0.66 0.80 2.48; In -2.65 -0.55 0.63; O 0.42 2.75 -0.48; In 2.09 -1.87 -0.54; In 2.55 1.17 1.61; In 2.24 1.91 -1.39; O 0.51 1.53 -2.83; In 0.01 -1.14 3.07; O -1.97 -0.68 2.64", "H's_wavenumbers_cm⁻¹": [3415, 1042, 672], "trapped_electrons'_Kohn–Sham_level_eV": {"r²SCAN": -0.01, "HSE06": -0.48, "DD-PBE0": -1.28, "HISS": -0.84, "HSE06, relaxed": -0.65}, "formation_energy_eV": {"r²SCAN": 0.59, "HSE06": 0.35, "DD-PBE0": -0.03, "HISS": 0.14, "HSE06, relaxed": 0.3}, "of_which_the_images'_correction_in_r²SCAN_eV": 0.11, "to_add_for_a_free_energy_eV": {"for its H, against 0.05 bar of H₂": {"100 °C": 0.43}}, "relaxed_at_+1,_in_r²SCAN_at_the_lower_cutoff": {"over_the_form_given_at_+1_eV": 0.55, "film's_furthest_atom_from_its_first_place_Å": 1.09}}], "level_(+1/−1)_from_the_conduction_edge_eV": {"r²SCAN": 0.63, "HSE06": 0.4, "DD-PBE0": 0.01, "HISS": 0.12, "HSE06, relaxed": 0.36}, "that_level_with_each_form_at_−1_eV": {"searched as H⁻ on metal": {"r²SCAN": 1.28, "HSE06": 1.1, "DD-PBE0": 0.71, "HISS": 0.8, "HSE06, relaxed": 1.07}, "searched as a hydroxyl beside two trapped electrons": {"r²SCAN": 0.63, "HSE06": 0.4, "DD-PBE0": 0.01, "HISS": 0.12, "HSE06, relaxed": 0.36}}, "stable_charge_at_the_conduction_edge,_before_any_hop": {"r²SCAN": "+1", "HSE06": "+1", "DD-PBE0": "+1", "HISS": "+1", "HSE06, relaxed": "+1"}, "those_methods_agree_on_it": true, "notes": ["In the second form at −1, in r²SCAN, the highest filled level lies over the conduction edge or within 0.3 eV of it, so in a larger cell the band may take its electrons."], "note_on_the_runs": "A run of rough relaxations has up to four, with the time of all and the steps of the longest.", "run_times": ["rough r²SCAN relaxations of a search, in our DFT code, 45 runs (168 to 169 atoms): 55 to 1,425 s each on 4 vCPUs (AMD EPYC, Intel Xeon).", "relaxations with a learned potential, and not DFT, 2 runs (169 atoms): 8 to 10 s each on one shared H100.", "rough r²SCAN relaxations of a search, in our DFT code, 12 runs (168 to 169 atoms): 51 to 413 s each on 8 vCPUs (AMD EPYC).", "r²SCAN relaxation and single point, in our DFT code, 3 runs (169 atoms): 224 to 331 s each on 8 vCPUs (AMD EPYC, Intel Xeon).", "single points in HSE06, DD-PBE0, HISS, with the search for lower states, in our DFT code, 3 runs (168 to 169 atoms): 37 to 51 s each on one H200.", "HSE06 relaxation and single point, in our DFT code, 3 runs (168 to 169 atoms): 22 to 29 s each on one H200.", "r²SCAN force constants by finite differences, in our DFT code, 3 runs (169 atoms): 259 to 1,498 s each on 8 vCPUs (AMD EPYC, Intel Xeon).", "the molecule H₂ in each method, in our DFT code (2 atoms): 114 s on 8 vCPUs (AMD EPYC).", "single points in HSE06, DD-PBE0, HISS, with the search for lower states, in our DFT code (169 atoms): 44 s on one H100.", "HSE06 relaxation and single point, in our DFT code (169 atoms): 29 s on one H100.", "r²SCAN relaxation and single point, in our DFT code (168 atoms): 13 s on one H200.", "single points in r²SCAN, HSE06, DD-PBE0, HISS, with the search for lower states, in our DFT code (168 atoms): 118 s on one H200.", "single points in HSE06, with the search for lower states, in our DFT code (168 atoms): 38 s on one H200."]}